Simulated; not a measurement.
{"formula": "NiPd4", "space_group": "I4/mmm", "property": "optical response and colour of a metal", "method": {"name": "r²SCAN", "program": "dft", "known_error": "In our tests on 21 metals, its reflectance near 633 nm missed the measured one by 4 percentage points in the median, but by 19 to 28 in copper, TiN and AuAl₂, and in an earlier test by 38 in VN."}, "notes": ["The spectrum is that of independent particles, without local fields or spin–orbit coupling. The free electrons' damping isn't calculated, but taken as 0.1 eV. The transitions between bands are smeared by 0.1 eV, and their lifetimes, which would smooth peaks and dips, are left out.", "A reflectance is a flat surface's at normal incidence, and the colour is that of its mirror reflection in daylight. They and ε are means over polarisations. The film is free-standing and has that mean ε, and the sunlight is AM1.5G. The sphere is far smaller than the wavelength, and a value for a range is a mean over photon energy.", "These are the figures of the magnetic order that is given, and can change much with that order. The plasma energy and colour can be far off if the moments are false.", "The lowest plasmon is taken as the first energy at which ε₁ rises through zero with an ε₂ under 2, or under 5 if that zero is sharp. The strongest peak of energy loss can lie far higher.", "The remaining notes are on the crystal's structure and ground state.", "r²SCAN can give a metal moments that are too large, or that the real one lacks, and can choose the wrong order."], "values": {"unscreened_plasma_energy_of_free_electrons_eV": 6.2, "least_unscreened_plasma_energy_over_polarisations_eV": 5.52, "polarisation_of_plasmon_and_onset": "across c", "lowest_plasmon_eV": 7.8, "interband_onset_eV": null, "reflectance_percent": {"450 nm": 66, "550 nm": 69, "633 nm": 73, "650 nm": 73}, "permittivity_at_633_nm": {"ε1": -16, "ε2": 18}, "interband_ε2": {"0.5 eV": 117, "0.75 eV": 61, "1 eV": 40, "1.25 eV": 31, "1.5 eV": 26, "2 eV": 17, "3 eV": 9.4, "5 eV": 5.1}, "plasmonic_quality_−ε1/ε2_at_633_nm": 0.88, "colour_CIELAB": {"L*": 87, "a*": 1, "b*": 3, "C*": 3}, "sunlight_absorbed_by_an_opaque_piece_percent": 25, "daylight_through_a_10_nm_film_percent": 23, "width_of_hyperbolic_range_eV": 0.0, "absorption_of_a_small_sphere_in_water_um2_per_um3": {"400 to 700 nm": 16, "700 to 1350 nm": 3.0}, "mean_interband_ε2_from_800_to_2500_nm": 49}, "structure": {"cell": {"a": 2.746, "c": 18.782}, "sites": [["Ni", "2a", 0, 0, 0], ["Pd", "4e", 0, 0, 0.1968], ["Pd", "4e", 0, 0, 0.4103]], "relaxed_in": "r²SCAN", "starting_structure": "a calculated one from the Alexandria database"}, "ground_state": {"method": "r²SCAN", "program": "dft", "energy_above_hull_meV_per_atom": 2, "magnetic_order": "ferromagnetic"}, "notes_on_the_results": {"notes": ["The free electrons' plasma energy is 6.20 eV (6.5 across c and 5.5 along c). The plasmon is given for light polarised across c, where the crystal conducts best. With the transitions between bands, the lowest plasmon lies at 7.80 eV, where that polarisation's ε₁ rises through zero and ε₂, with the free electrons' part, is 1.7. By axis, the lowest plasmons are: 7.80 eV across c and 7.85 eV along c.", "For light polarised across c, the ε₂ of the transitions between bands is already over 1 at 0.3 eV, the lowest energy that is looked at, so no onset is given. A clear window, in which it stays under 1 just above the plasmon, is looked for only where the plasmon lies under 5 eV.", "At 633 nm, depending on the polarisation, it reflects 74% across c and 70% along c, a contrast of 3 points by the unrounded values.", "The absorption of a small sphere of it in water has no strong, clear peak between 0.5 and 5 eV, but rises to 99 μm² per μm³ by 5 eV. The sphere's plasmon needs ε₁ near −3.5 and a small ε₂."]}, "run_times": {"this_property": ["r²SCAN single point with independent-particle optics (5 atoms, 1,600 k-points, 48 empty bands, spin-polarised): 22 min on 4 vCPUs (AMD EPYC)."]}}